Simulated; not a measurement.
{"formula": "Cs2AlHF4", "space_group": "P4/mmm", "property": "band gap", "method": {"name": "HSE06, without phonons or spin–orbit coupling, but for the values that name the coupling", "program": "dft"}, "notes": ["HSE06's band edges were sought on its k-mesh, at points where the ground state's bands lie at or near their edges, and where its own levels pointed to a narrower gap. So a place that symmetry doesn't fix is usually taken from those bands, and is only rough.", "Coordinates of k are in the reciprocal axes of the conventional cell."], "structure": {"cell": {"a": 6.618, "c": 3.783}, "sites": [["Cs", "2e", 0, 0.5, 0.5], ["Al", "1a", 0, 0, 0], ["H", "1b", 0, 0, 0.5], ["F", "4j", 0.1917, 0.1917, 0]], "relaxed_in": "r²SCAN", "starting_structure": "a calculated one, made by putting other elements into a structure from the Materials Project or the Crystallography Open Database and relaxing it with the learned potential PET-OMat"}, "values": {"band_gap_eV": 5.57, "gap_type": "indirect", "valence_top_at": "A", "conduction_bottom_at": "Γ", "least_direct_gap_eV": 6.28, "least_direct_gap_at": "near k = (0, 0, 0.2)", "band_gap_with_spin_orbit_eV": 5.57}, "ground_state": {"method": "r²SCAN", "program": "dft", "energy_above_hull_meV_per_atom": 34, "band_gap_eV": 4.91, "magnetic_order": "none"}, "notes_on_the_results": {"notes": ["Spin–orbit coupling doesn't change the gap in r²SCAN on this structure, and so is taken not to change HSE06's."], "on_the_method": {"known_error": "In our tests on ten ionic halides to which it gave 4 to 6 eV, HSE06 was 1.1 to 2.6 eV narrower than the measured band gap."}}, "run_times": {"this_property": ["HSE06 single point with band energies (8 atoms, 45 k-points, bands at 5 k-points): 5 s on 16 vCPUs (Intel Xeon 6975P-C).", "r²SCAN+SOC single point with band energies (8 atoms, 54 k-points, with a search for the band edges over many further k-points): 6 s on 16 vCPUs (Intel Xeon).", "Together these used 2.9 vCPU-minutes.", "Of these, the runs added for a study of the band edges with spin–orbit coupling (methods run: r²SCAN+SOC) used 96 vCPU-seconds.", "A calculation may also rest on runs that weren't added for it."]}}